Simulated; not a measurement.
{"formula": "ScCo", "space_group": "Pm-3m", "property": "core-level shift in X-ray photoemission", "of": {"line": "Sc 2p", "reference": "scandium, in space group 194"}, "method": {"name": "r²SCAN without spin–orbit coupling, with a core electron lifted to the Fermi level on one atom in a supercell of 32 atoms, and the valence electrons relaxed (ΔSCF). Our own script subtracts the reference crystal's result", "program": "VASP 6.6.1", "known_error": "Our only tests on magnets were ten lines of Fe, Co, Ni, NiO, Co₃Sn₂S₂, CuBi₂O₄ and VN (to which r²SCAN gives moments), of which divalent Cu's lay 1.5 eV below the measured one, and the others from 0.7 below to 0.4 above, while in ionic oxides without moments most lines were about 1 eV too high."}, "notes": ["A positive shift is a higher binding energy than the reference's. The initial-state part is from the level's depth in the ground state, and the screening part is positive where the hole is screened less well than in the reference. Satellites, vibrations and surfaces are left out.", "The level's depth is from the crystal's own cell, and the screening part from two runs of the supercell with the same settings, with the hole and without. There the hole's atom is a species of its own, and the others may have softer PAW files.", "The reference was calculated at its measured structure.", "The remaining notes are on the crystal's structure and ground state.", "r²SCAN can give a metal moments that are too large, or that the real one lacks, and can choose the wrong order."], "caution": "The crystal's structure or ground state is in some doubt; see the notes after the results.", "values": {"binding_energy_from_the_fermi_level_eV": 398.06, "binding_energy_shift_eV": -0.24, "initial_state_part_eV": -0.82, "screening_part_eV": 0.57, "counted_from": "the Fermi level", "reference_counted_from": "the Fermi level"}, "structure": {"cell": {"a": 3.138}, "sites": [["Sc", "1a", 0, 0, 0], ["Co", "1b", 0.5, 0.5, 0.5]], "relaxed_in": "r²SCAN", "starting_structure": "a measured one from the Crystallography Open Database"}, "ground_state": {"method": "r²SCAN", "program": "our DFT code", "energy_above_hull_meV_per_atom": 0, "magnetic_order": "antiferromagnetic"}, "notes_on_the_results": {"notes": ["The spins were started in the crystal's antiferromagnetic order. The reference, scandium, is calculated with no moments allowed, so any shift includes what the moments themselves do.", "The remaining notes are on the crystal's structure and ground state.", "In its magnetic order, a distortion strains the crystal by up to 1.5%, which is averaged out in the structure that is given."]}, "run_times": {"this_property": ["VASP, r²SCAN ground state with its core levels, 2 runs: 26 s (2 atoms, 5,200 k-points) and 5.0 min (4 atoms, 3,388 k-points, spin-polarised) on 16 vCPUs (AMD EPYC).", "VASP, r²SCAN ΔSCF core-level binding energy from a ground state and a core-hole run, 2 runs: 11 min (36 atoms, 48 k-points) and 19 min (32 atoms, 75 k-points, spin-polarised) on 16 vCPUs.", "Together these used 9.4 vCPU-hours.", "Its runs, timed or not, include those on its reference."]}}